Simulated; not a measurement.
{"formula": "C12H21NO", "space_group": "P2_1", "property": "Bader charges", "method": {"name": "r²SCAN+rVV10, with Bader's analysis of the density", "program": "our DFT code", "known_error": "In our tests on over 100 crystals, our DFT code's and VASP's mean charges of an element differed by 0.01 e in the median, and by about 0.3 e at most, in perchlorates, where our DFT code's match a calculation with all the electrons."}, "notes": ["Sites are numbered by element in the order of the structure's list, and are given only where an element's atoms differ by 0.05 e or more.", "A Bader charge is not an oxidation state: in a salt it's usually smaller, and in an alloy it also counts how the atoms share the space.", "Our own script averages the atoms' charges, and gives any maximum of the density on a bond between two like atoms of a non-metal or metalloid to those atoms.", "The remaining notes are on the crystal's structure and ground state.", "In a crystal of molecules, the gap in r²SCAN+rVV10 was typically 35 to 45% narrower than by G₀W₀ in our tests."], "values": {"mean_charges_e": {"C": 0.11, "H": 0.04, "O": -1.2, "N": -1.05}, "charges_of_unlike_sites_e": {"C1": -0.05, "C2": 0.02, "C3": -0.02, "C4": 0.32, "C5": -0.1, "C6": 0.0, "C7": 0.34, "C8": 0.02, "C9": 0.0, "C10": -0.03, "C11": 0.57, "C12": 0.27, "H1": -0.02, "H2": 0.01, "H3": 0.04, "H4": 0.04, "H5": 0.01, "H6": 0.01, "H7": 0.02, "H8": 0.01, "H9": 0.02, "H10": 0.07, "H11": 0.0, "H12": 0.01, "H13": 0.04, "H14": 0.01, "H15": 0.0, "H16": 0.0, "H17": 0.0, "H18": 0.0, "H19": 0.02, "H20": 0.6, "H21": 0.01}, "mean_basin_volumes_Å3": {"C": 8.6, "H": 6.4, "O": 16.2, "N": 9.7}}, "structure": {"cell": {"a": 6.193, "b": 10.384, "c": 8.465, "beta": 102.46}, "sites": [["C", "2a", 0.0251, 0, 0.4093], ["C", "2a", 0.0479, 0.5078, 0.7718], ["C", "2a", 0.1304, 0.4375, 0.5012], ["C", "2a", 0.1366, 0.6254, 0.0921], ["C", "2a", 0.2201, 0.0458, 0.4882], ["C", "2a", 0.2188, 0.7338, 0.7679], ["C", "2a", 0.2485, 0.5952, 0.827], ["C", "2a", 0.2568, 0.6878, 0.2483], ["C", "2a", 0.4045, 0.7862, 0.1878], ["C", "2a", 0.3874, 0.3087, 0.1977], ["C", "2a", 0.4097, 0.8067, 0.8765], ["C", "2a", 0.4591, 0.7235, 0.0372], ["H", "2a", 0.0096, 0.6918, 0.0267], ["H", "2a", 0.089, 0.043, 0.1774], ["H", "2a", 0.071, 0.4478, 0.3711], ["H", "2a", 0.0545, 0.5348, 0.1082], ["H", "2a", 0.062, 0.7719, 0.7874], ["H", "2a", 0.0902, 0.4111, 0.822], ["H", "2a", 0.1471, 0.3344, 0.5289], ["H", "2a", 0.1447, 0.7313, 0.3167], ["H", "2a", 0.2191, 0.745, 0.6396], ["H", "2a", 0.2691, 0.039, 0.6191], ["H", "2a", 0.249, 0.356, 0.1164], ["H", "2a", 0.2968, 0.4786, 0.5349], ["H", "2a", 0.3142, 0.8755, 0.1526], ["H", "2a", 0.335, 0.0901, 0.4243], ["H", "2a", 0.3566, 0.6157, 0.325], ["H", "2a", 0.3351, 0.2111, 0.2193], ["H", "2a", 0.3902, 0.5527, 0.787], ["H", "2a", 0.3678, 0.1923, 0.9396], ["H", "2a", 0.4236, 0.3606, 0.3126], ["H", "2a", 0.4769, 0.9892, 0.9295], ["H", "2a", 0.4474, 0.3094, 0.7214], ["O", "2a", 0.3416, 0.9345, 0.8981], ["N", "2a", 0.3166, 0.6059, 0.0052]], "relaxed_in": "r²SCAN+rVV10", "starting_structure": "a measured one from the Crystallography Open Database"}, "ground_state": {"method": "r²SCAN+rVV10", "program": "our DFT code", "energy_above_hull_meV_per_atom": 119, "magnetic_order": "none"}, "notes_on_the_results": {"notes": ["The remaining notes are on the crystal's structure and ground state.", "Its volume ends 7% smaller than in the measured structure from which it began. The calculation leaves out thermal and zero-point expansion."]}, "run_times": {"this_property": ["Our DFT code, r²SCAN+rVV10 single point with Bader charges (70 atoms, 72 k-points): 50 s on 16 vCPUs (Intel Xeon)."]}}